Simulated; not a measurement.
{"formula": "Y2Si2O7", "space_group": "C2/m", "property": "point defect", "of": {"defect": "Mg on Y's site"}, "method": {"name": "HSE06 supercell at one k-point, with the atoms held where r²SCAN left them after a search in PBEsol, and corrected for its size", "program": "VASP 6.6.1, with our DFT code for the band gap and the permittivities, and pydefect 0.10.1 for the correction", "known_error": "Only two deep acceptors' levels were checked, which were 0.06 and 0.13 eV deeper than measured; it binds localised holes less deeply than our study in r²SCAN, by up to 2 eV in the widest gaps."}, "notes": ["Charges from +1 to −1 were calculated, in a supercell of 66 atoms whose images lie 9.5 Å apart. There, at one mean-value k-point, away from Γ, VASP relaxed eight defect structures with PBEsol, and then, with r²SCAN, the best at each charge that the defect held. A relaxation stops, often at its first step in the second functional, once it is predicted to gain under 4 meV more in the first or 8 meV in the second, and that gain is counted. One that runs out of steps may have up to 50 meV left. The size correction (after Kumagai and Oba) uses a static permittivity of 8.1 to 9.4 by axis.", "Only the nearest neighbours are listed, so longer bonds may be left out.", "The remaining notes are on the crystal's structure and ground state.", "The gap in r²SCAN is typically 20 to 30% too narrow, by our tests."], "caution": "Some of these results are doubtful; see the notes after them.", "structure": {"cell": {"a": 6.884, "b": 8.992, "c": 4.732, "beta": 101.8}, "sites": [["Y", "4g", 0, 0.3065, 0], ["Si", "4i", 0.2179, 0, 0.4128], ["O", "2c", 0, 0, 0.5], ["O", "4i", 0.3798, 0, 0.7144], ["O", "8j", 0.2357, 0.1489, 0.2224]], "relaxed_in": "r²SCAN", "starting_structure": "a measured one from the Crystallography Open Database"}, "values": {"host_band_gap_eV": 6.59, "stable_charges": [0, -1], "further_charges_may_be_stable": true, "transition_levels": [{"charges": "0/-1", "above_valence_band_eV": 0.87, "below_conduction_band_eV": 5.72}]}, "ground_state": {"method": "r²SCAN", "program": "our DFT code", "energy_above_hull_meV_per_atom": 0, "magnetic_order": "none"}, "notes_on_the_results": {"notes": ["VASP then ran HSE06 on two of the defect's structures and on the perfect cell, with the atoms held. Those are the states that were stable in r²SCAN or might become so, and the hybrid hasn't tested any other charge. The valence-band top is the perfect cell's highest level, moved by r²SCAN's step from its k-point to the true top, and the gap of 6.6 eV is HSE06's by our DFT code.", "As the Fermi level rises through the gap, the defect's charge goes from 0 to −1. (0/−1) lies 0.87 eV above the valence-band top and 5.72 eV below the conduction-band bottom. No positive state was found to be stable in the gap (but no starting structure put a second hole into the first one's distortion).", "Counting from the valence-band top, the study from r²SCAN's energies, in the same gap, has (0/−1) at 1.67 eV. That study's energy at a charge of 0 isn't plain r²SCAN's, whose self-interaction tends to spread a carrier. The trapped hole's energy is taken from its orbital, as calculated in the same structure without that carrier.", "At a charge of −1, it has 6 O at 2.13 to 2.27 Å, where Y had 6 O at 2.25 to 2.32 Å. At a charge of 0, with one unpaired electron and 74% of the atoms' spin on one O, it has 6 O at 2.08 to 2.33 Å, where Y had 6 O at 2.25 to 2.32 Å.", "With self-interaction taken out, the study in r²SCAN traps a hole 1.67 eV from the valence-band top, at a charge of 0. Methods can differ by half an eV or more on such a carrier, even on one structure.", "HSE06 often makes so wide a gap too narrow, by a few tenths of an eV or, in the widest, by over 2 eV, so levels may lie further from one edge or both than is given, and one just inside the true gap may be missed."]}, "run_times": {"this_property": ["Our DFT code, r²SCAN single point (11 atoms, 75 k-points): 4 s on 4 vCPUs (AMD EPYC).", "Our DFT code, HSE06 single point with band energies (11 atoms, 36 k-points, bands at 2 k-points): 18 s on 16 vCPUs (AMD EPYC).", "Our DFT code, r²SCAN single point with band energies (11 atoms, 150 k-points, bands at 4 k-points): 4 s on 4 vCPUs (AMD EPYC).", "Our DFT code, r²SCAN DFPT Γ-point phonons, permittivity and Born charges with their ground state (11 atoms, 75 k-points, 75-point k-mesh for the density and further k-points of its own for the field's response): 20 s on 16 vCPUs (AMD EPYC).", "pydefect, finite-size charge corrections, 17 runs: 2 to 3 s each on 4 vCPUs (AMD EPYC), summing to 44 s.", "Its runs, timed or not, include those on the perfect crystal, and the semilocal search for the defect's structures."]}}